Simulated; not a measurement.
{"formula": "Na2HgOBr2", "space_group": "Cmcm", "property": "electric field gradients and quadrupole couplings", "method": {"name": "r²SCAN+rVV10", "program": "dft", "known_error": "These runs use's own PAW data, which differ from the ground state's."}, "notes": ["The gradients are for atoms at rest. Vzz is the tensor's principal value of largest size. A coupling is the size of eQVzz/h, for the isotope's tabulated quadrupole moment Q (Stone, IAEA, INDC(NDS)-0833, 2021).", "Spin–orbit coupling is left out, which can move the gradients at and beside Hg. In our tests it moved some heavy elements' by next to nothing, and Bi's in Bi₂Se₃ by over half.", "We haven't compared a gradient at Hg with measurement, so the known error doesn't cover it.", "The remaining notes are on the crystal's structure and ground state.", "The gap in r²SCAN+rVV10 is typically 20 to 30% too narrow, by our tests.", "With spin–orbit coupling a gap in r²SCAN+rVV10 is usually too narrow, so it needn't be nearer the real one than the gap without."], "structure": {"cell": {"a": 13.697, "b": 7.239, "c": 6.237}, "sites": [["Na", "8g", 0.1475, 0.326, 0.25], ["Hg", "4a", 0, 0, 0], ["O", "4c", 0, 0.1771, 0.25], ["Br", "8g", 0.1523, 0.7176, 0.25]], "relaxed_in": "r²SCAN+rVV10", "starting_structure": "a calculated one from the Alexandria database"}, "values": {"sites": {"Na": {"Vzz_1e21_V_per_m2": -1.35, "asymmetry": 0.4, "isotope": "23Na", "quadrupole_coupling_size_MHz": 3.39, "highest_NQR_line_MHz": 1.74}, "Hg": {"Vzz_1e21_V_per_m2": -62.5, "asymmetry": 0.03, "Vzz_axis": "towards a neighbouring O", "isotope": "201Hg", "quadrupole_coupling_size_MHz": 585, "highest_NQR_line_MHz": 293}, "O": {"Vzz_1e21_V_per_m2": -12.5, "asymmetry": 0.33, "isotope": "17O", "quadrupole_coupling_size_MHz": 7.73, "highest_NQR_line_MHz": 2.27}, "Br": {"Vzz_1e21_V_per_m2": -3.99, "asymmetry": 0.2, "isotope": "79Br", "quadrupole_coupling_size_MHz": 29.8, "highest_NQR_line_MHz": 15.0}}}, "ground_state": {"method": "r²SCAN+rVV10", "program": "dft", "energy_above_hull_meV_per_atom": 60, "magnetic_order": "none"}, "notes_on_the_results": {"notes": ["Among the atoms of Hg, Vzz lies along 2 different directions."]}, "run_times": {"this_property": ["r²SCAN+rVV10 single point with electric field gradients (12 atoms, 120 k-points): 25 s on 4 vCPUs (Intel Xeon)."]}}